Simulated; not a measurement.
{"series": "A molecule breaks one of a surface atom's bonds (the etchant: HF; the surface: Ge(111), with one H on each top Ge atom; the site: 1; the bond: to *Ge (a back bond); the atom's end groups: Cl₃; the atom's bonds to the solid: 1; the added atom: Si)", "what_changes": "the proton's relay", "about": "These values are gathered from the members' own records, and the series may have further members that aren't given here. A pair of members is compared in the methods that have both. The methods disagree on it if two put it in opposite orders, each by more than any stated margin, and it's otherwise too close to tell if one is within that margin. Signs are counted likewise. A percentage is null where the mean size is within the margin. Agreement between methods doesn't show that they're right.", "quantities": [{"quantity": "the barrier from the lowest earlier minimum on the surface to the saddle, in eV", "methods_and_checks": ["Plane-wave PAW DFT on slabs in VASP 6.6.1, with no zero-point terms. A learned potential proposed the structures, r²SCAN+rVV10 converged them, and any other method is a single point on those. Where 17 saddles from the same search were set against experiments, mostly for small molecules on silicon and metals, r²SCAN+rVV10's energy from the gas was off by 0.38 eV on average (70% of their mean size), and too low in 16. Against seven measured activation energies of eliminations from silanes, halodisilanes and germanes in the gas, r²SCAN+rVV10 with zero-point terms was off by 0.18 eV on average (8%), and missed our mark on the changes between like reactions (0.28 eV off, or about 100% of their mean size). On those molecules ωB97M-V (7%) and CCSD(T) (5%) met our marks. The highest step of one atom's removal didn't predict the measured activation energies of eight whole etches of Si and SiO₂, and missed our mark. Three of those, all by halogens or their atoms, had a stage for which no path to a stable product was found, and the other five were off by 0.8 eV on average (about 80%). These checks, and any counts of repeated searches, are from calculations in our DFT code, another code. The quickest 26 of 28 steps that were searched afresh in both codes had the same sort of outcome, though in one a search found only a part of the path. Their r²SCAN+rVV10 barriers and other energies differed by a mean 0.018 eV (under 2%), and by at most 0.05 eV but for two reaction energies (0.13 and 0.28 eV), whose searches probably found different products. The other 2 weren't compared. RPBE has no dispersion term, so can put a state that dispersion binds, as it does a large adsorbed molecule, far too high. The methods' agreement is therefore also counted without it. A value “on a cluster” is a hybrid's on the slab, corrected to the named method on a cluster that is cut from it, and so isn't independent of that hybrid's."], "members": [{"member": "H₂O", "r²SCAN+rVV10": 1.55, "HSE06-D3(BJ)": 1.83, "rev-vdW-DF2": 1.5, "RPBE": 1.7, "ωB97M-V on a cluster": 1.8}, {"member": "none", "r²SCAN+rVV10": 1.76, "HSE06-D3(BJ)": 1.98, "rev-vdW-DF2": 1.7, "RPBE": 1.82, "ωB97M-V on a cluster": 2.02}], "agreement": {"margin": 0.03, "all methods but RPBE and ωB97M-V on a cluster": {"on_each_member's_sign": {"agree": 2, "disagree": 0}, "on_each_pair's_order": {"agree": 1, "disagree": 0}}, "all methods": {"on_each_member's_sign": {"agree": 2, "disagree": 0}, "on_each_pair's_order": {"agree": 1, "disagree": 0}}, "HSE06-D3(BJ) against r²SCAN+rVV10": {"on_each_member's_sign": {"agree": 2, "disagree": 0}, "on_each_pair's_order": {"agree": 1, "disagree": 0}, "mean_difference": 0.25, "mean_absolute_difference_as_percent_of_the_mean_size": 15.1, "mean_absolute_difference_in_changes_between_members_as_percent_of_their_mean_size": 28.6}, "rev-vdW-DF2 against r²SCAN+rVV10": {"on_each_member's_sign": {"agree": 2, "disagree": 0}, "on_each_pair's_order": {"agree": 1, "disagree": 0}, "mean_difference": -0.055, "mean_absolute_difference_as_percent_of_the_mean_size": 3.3, "mean_absolute_difference_in_changes_between_members_as_percent_of_their_mean_size": 4.8}, "RPBE against r²SCAN+rVV10": {"on_each_member's_sign": {"agree": 2, "disagree": 0}, "on_each_pair's_order": {"agree": 1, "disagree": 0}, "mean_difference": 0.105, "mean_absolute_difference_as_percent_of_the_mean_size": 6.3, "mean_absolute_difference_in_changes_between_members_as_percent_of_their_mean_size": 42.9}, "ωB97M-V on a cluster against r²SCAN+rVV10": {"on_each_member's_sign": {"agree": 2, "disagree": 0}, "on_each_pair's_order": {"agree": 1, "disagree": 0}, "mean_difference": 0.255, "mean_absolute_difference_as_percent_of_the_mean_size": 15.4, "mean_absolute_difference_in_changes_between_members_as_percent_of_their_mean_size": 4.8}}}, {"quantity": "the largest rise on the whole way from the reactants to the products, any desorption included, in eV", "methods_and_checks": ["Plane-wave PAW DFT on slabs in VASP 6.6.1, with no zero-point terms. A learned potential proposed the structures, r²SCAN+rVV10 converged them, and any other method is a single point on those. Where 17 saddles from the same search were set against experiments, mostly for small molecules on silicon and metals, r²SCAN+rVV10's energy from the gas was off by 0.38 eV on average (70% of their mean size), and too low in 16. Against seven measured activation energies of eliminations from silanes, halodisilanes and germanes in the gas, r²SCAN+rVV10 with zero-point terms was off by 0.18 eV on average (8%), and missed our mark on the changes between like reactions (0.28 eV off, or about 100% of their mean size). On those molecules ωB97M-V (7%) and CCSD(T) (5%) met our marks. The highest step of one atom's removal didn't predict the measured activation energies of eight whole etches of Si and SiO₂, and missed our mark. Three of those, all by halogens or their atoms, had a stage for which no path to a stable product was found, and the other five were off by 0.8 eV on average (about 80%). These checks, and any counts of repeated searches, are from calculations in our DFT code, another code. The quickest 26 of 28 steps that were searched afresh in both codes had the same sort of outcome, though in one a search found only a part of the path. Their r²SCAN+rVV10 barriers and other energies differed by a mean 0.018 eV (under 2%), and by at most 0.05 eV but for two reaction energies (0.13 and 0.28 eV), whose searches probably found different products. The other 2 weren't compared. RPBE has no dispersion term, so can put a state that dispersion binds, as it does a large adsorbed molecule, far too high. The methods' agreement is therefore also counted without it. A value “on a cluster” is a hybrid's on the slab, corrected to the named method on a cluster that is cut from it, and so isn't independent of that hybrid's."], "members": [{"member": "H₂O", "r²SCAN+rVV10": 1.55, "HSE06-D3(BJ)": 1.83, "rev-vdW-DF2": 1.5, "RPBE": 1.7, "ωB97M-V on a cluster": 1.8}, {"member": "none", "r²SCAN+rVV10": 1.76, "HSE06-D3(BJ)": 1.98, "rev-vdW-DF2": 1.7, "RPBE": 1.82, "ωB97M-V on a cluster": 2.02}], "agreement": {"margin": 0.03, "all methods but RPBE and ωB97M-V on a cluster": {"on_each_member's_sign": {"agree": 2, "disagree": 0}, "on_each_pair's_order": {"agree": 1, "disagree": 0}}, "all methods": {"on_each_member's_sign": {"agree": 2, "disagree": 0}, "on_each_pair's_order": {"agree": 1, "disagree": 0}}, "HSE06-D3(BJ) against r²SCAN+rVV10": {"on_each_member's_sign": {"agree": 2, "disagree": 0}, "on_each_pair's_order": {"agree": 1, "disagree": 0}, "mean_difference": 0.25, "mean_absolute_difference_as_percent_of_the_mean_size": 15.1, "mean_absolute_difference_in_changes_between_members_as_percent_of_their_mean_size": 28.6}, "rev-vdW-DF2 against r²SCAN+rVV10": {"on_each_member's_sign": {"agree": 2, "disagree": 0}, "on_each_pair's_order": {"agree": 1, "disagree": 0}, "mean_difference": -0.055, "mean_absolute_difference_as_percent_of_the_mean_size": 3.3, "mean_absolute_difference_in_changes_between_members_as_percent_of_their_mean_size": 4.8}, "RPBE against r²SCAN+rVV10": {"on_each_member's_sign": {"agree": 2, "disagree": 0}, "on_each_pair's_order": {"agree": 1, "disagree": 0}, "mean_difference": 0.105, "mean_absolute_difference_as_percent_of_the_mean_size": 6.3, "mean_absolute_difference_in_changes_between_members_as_percent_of_their_mean_size": 42.9}, "ωB97M-V on a cluster against r²SCAN+rVV10": {"on_each_member's_sign": {"agree": 2, "disagree": 0}, "on_each_pair's_order": {"agree": 1, "disagree": 0}, "mean_difference": 0.255, "mean_absolute_difference_as_percent_of_the_mean_size": 15.4, "mean_absolute_difference_in_changes_between_members_as_percent_of_their_mean_size": 4.8}}}, {"quantity": "the saddle's energy from the gas, in eV", "methods_and_checks": ["Plane-wave PAW DFT on slabs in VASP 6.6.1, with no zero-point terms. A learned potential proposed the structures, r²SCAN+rVV10 converged them, and any other method is a single point on those. Where 17 saddles from the same search were set against experiments, mostly for small molecules on silicon and metals, r²SCAN+rVV10's energy from the gas was off by 0.38 eV on average (70% of their mean size), and too low in 16. Against seven measured activation energies of eliminations from silanes, halodisilanes and germanes in the gas, r²SCAN+rVV10 with zero-point terms was off by 0.18 eV on average (8%), and missed our mark on the changes between like reactions (0.28 eV off, or about 100% of their mean size). On those molecules ωB97M-V (7%) and CCSD(T) (5%) met our marks. The highest step of one atom's removal didn't predict the measured activation energies of eight whole etches of Si and SiO₂, and missed our mark. Three of those, all by halogens or their atoms, had a stage for which no path to a stable product was found, and the other five were off by 0.8 eV on average (about 80%). These checks, and any counts of repeated searches, are from calculations in our DFT code, another code. The quickest 26 of 28 steps that were searched afresh in both codes had the same sort of outcome, though in one a search found only a part of the path. Their r²SCAN+rVV10 barriers and other energies differed by a mean 0.018 eV (under 2%), and by at most 0.05 eV but for two reaction energies (0.13 and 0.28 eV), whose searches probably found different products. The other 2 weren't compared. RPBE has no dispersion term, so can put a state that dispersion binds, as it does a large adsorbed molecule, far too high. The methods' agreement is therefore also counted without it. A value “on a cluster” is a hybrid's on the slab, corrected to the named method on a cluster that is cut from it, and so isn't independent of that hybrid's."], "members": [{"member": "H₂O", "r²SCAN+rVV10": 0.73, "HSE06-D3(BJ)": 1.07, "rev-vdW-DF2": 0.74, "RPBE": 1.45, "ωB97M-V on a cluster": 1.09}, {"member": "none", "r²SCAN+rVV10": 1.53, "HSE06-D3(BJ)": 1.79, "rev-vdW-DF2": 1.5, "RPBE": 1.82, "ωB97M-V on a cluster": 1.84}], "agreement": {"margin": 0.03, "all methods but RPBE and ωB97M-V on a cluster": {"on_each_member's_sign": {"agree": 2, "disagree": 0}, "on_each_pair's_order": {"agree": 1, "disagree": 0}}, "all methods": {"on_each_member's_sign": {"agree": 2, "disagree": 0}, "on_each_pair's_order": {"agree": 1, "disagree": 0}}, "HSE06-D3(BJ) against r²SCAN+rVV10": {"on_each_member's_sign": {"agree": 2, "disagree": 0}, "on_each_pair's_order": {"agree": 1, "disagree": 0}, "mean_difference": 0.3, "mean_absolute_difference_as_percent_of_the_mean_size": 26.5, "mean_absolute_difference_in_changes_between_members_as_percent_of_their_mean_size": 10.0}, "rev-vdW-DF2 against r²SCAN+rVV10": {"on_each_member's_sign": {"agree": 2, "disagree": 0}, "on_each_pair's_order": {"agree": 1, "disagree": 0}, "mean_difference": -0.01, "mean_absolute_difference_as_percent_of_the_mean_size": 1.8, "mean_absolute_difference_in_changes_between_members_as_percent_of_their_mean_size": 5.0}, "RPBE against r²SCAN+rVV10": {"on_each_member's_sign": {"agree": 2, "disagree": 0}, "on_each_pair's_order": {"agree": 1, "disagree": 0}, "mean_difference": 0.505, "mean_absolute_difference_as_percent_of_the_mean_size": 44.7, "mean_absolute_difference_in_changes_between_members_as_percent_of_their_mean_size": 53.7}, "ωB97M-V on a cluster against r²SCAN+rVV10": {"on_each_member's_sign": {"agree": 2, "disagree": 0}, "on_each_pair's_order": {"agree": 1, "disagree": 0}, "mean_difference": 0.335, "mean_absolute_difference_as_percent_of_the_mean_size": 29.6, "mean_absolute_difference_in_changes_between_members_as_percent_of_their_mean_size": 6.3}}}, {"quantity": "the adsorption energy, in eV", "methods_and_checks": ["Plane-wave PAW DFT on slabs in VASP 6.6.1, with no zero-point terms. A learned potential proposed the structures, r²SCAN+rVV10 converged them, and any other method is a single point on those. Where 17 saddles from the same search were set against experiments, mostly for small molecules on silicon and metals, r²SCAN+rVV10's energy from the gas was off by 0.38 eV on average (70% of their mean size), and too low in 16. Against seven measured activation energies of eliminations from silanes, halodisilanes and germanes in the gas, r²SCAN+rVV10 with zero-point terms was off by 0.18 eV on average (8%), and missed our mark on the changes between like reactions (0.28 eV off, or about 100% of their mean size). On those molecules ωB97M-V (7%) and CCSD(T) (5%) met our marks. The highest step of one atom's removal didn't predict the measured activation energies of eight whole etches of Si and SiO₂, and missed our mark. Three of those, all by halogens or their atoms, had a stage for which no path to a stable product was found, and the other five were off by 0.8 eV on average (about 80%). These checks, and any counts of repeated searches, are from calculations in our DFT code, another code. The quickest 26 of 28 steps that were searched afresh in both codes had the same sort of outcome, though in one a search found only a part of the path. Their r²SCAN+rVV10 barriers and other energies differed by a mean 0.018 eV (under 2%), and by at most 0.05 eV but for two reaction energies (0.13 and 0.28 eV), whose searches probably found different products. The other 2 weren't compared. RPBE has no dispersion term, so can put a state that dispersion binds, as it does a large adsorbed molecule, far too high. The methods' agreement is therefore also counted without it. A value “on a cluster” is a hybrid's on the slab, corrected to the named method on a cluster that is cut from it, and so isn't independent of that hybrid's."], "members": [{"member": "H₂O", "r²SCAN+rVV10": -0.82, "HSE06-D3(BJ)": -0.75, "rev-vdW-DF2": -0.76, "RPBE": -0.26, "ωB97M-V on a cluster": -0.71}, {"member": "none", "r²SCAN+rVV10": -0.22, "HSE06-D3(BJ)": -0.19, "rev-vdW-DF2": -0.19, "RPBE": 0.0, "ωB97M-V on a cluster": -0.18}], "agreement": {"margin": 0.03, "all methods but RPBE and ωB97M-V on a cluster": {"on_each_member's_sign": {"agree": 2, "disagree": 0}, "on_each_pair's_order": {"agree": 1, "disagree": 0}}, "all methods": {"on_each_member's_sign": {"agree": 1, "disagree": 0, "too_close_to_tell": 1}, "on_each_pair's_order": {"agree": 1, "disagree": 0}}, "HSE06-D3(BJ) against r²SCAN+rVV10": {"on_each_member's_sign": {"agree": 2, "disagree": 0}, "on_each_pair's_order": {"agree": 1, "disagree": 0}, "mean_difference": 0.05, "mean_absolute_difference_as_percent_of_the_mean_size": 9.6, "mean_absolute_difference_in_changes_between_members_as_percent_of_their_mean_size": 6.7}, "rev-vdW-DF2 against r²SCAN+rVV10": {"on_each_member's_sign": {"agree": 2, "disagree": 0}, "on_each_pair's_order": {"agree": 1, "disagree": 0}, "mean_difference": 0.045, "mean_absolute_difference_as_percent_of_the_mean_size": 8.7, "mean_absolute_difference_in_changes_between_members_as_percent_of_their_mean_size": 5.0}, "RPBE against r²SCAN+rVV10": {"on_each_member's_sign": {"agree": 1, "disagree": 0, "too_close_to_tell": 1}, "on_each_pair's_order": {"agree": 1, "disagree": 0}, "mean_difference": 0.39, "mean_absolute_difference_as_percent_of_the_mean_size": 75.0, "mean_absolute_difference_in_changes_between_members_as_percent_of_their_mean_size": 56.7}, "ωB97M-V on a cluster against r²SCAN+rVV10": {"on_each_member's_sign": {"agree": 2, "disagree": 0}, "on_each_pair's_order": {"agree": 1, "disagree": 0}, "mean_difference": 0.075, "mean_absolute_difference_as_percent_of_the_mean_size": 14.4, "mean_absolute_difference_in_changes_between_members_as_percent_of_their_mean_size": 11.7}}}, {"quantity": "the reaction energy, in eV", "methods_and_checks": ["Plane-wave PAW DFT on slabs in VASP 6.6.1, with no zero-point terms. A learned potential proposed the structures, r²SCAN+rVV10 converged them, and any other method is a single point on those. Where 17 saddles from the same search were set against experiments, mostly for small molecules on silicon and metals, r²SCAN+rVV10's energy from the gas was off by 0.38 eV on average (70% of their mean size), and too low in 16. Against seven measured activation energies of eliminations from silanes, halodisilanes and germanes in the gas, r²SCAN+rVV10 with zero-point terms was off by 0.18 eV on average (8%), and missed our mark on the changes between like reactions (0.28 eV off, or about 100% of their mean size). On those molecules ωB97M-V (7%) and CCSD(T) (5%) met our marks. The highest step of one atom's removal didn't predict the measured activation energies of eight whole etches of Si and SiO₂, and missed our mark. Three of those, all by halogens or their atoms, had a stage for which no path to a stable product was found, and the other five were off by 0.8 eV on average (about 80%). These checks, and any counts of repeated searches, are from calculations in our DFT code, another code. The quickest 26 of 28 steps that were searched afresh in both codes had the same sort of outcome, though in one a search found only a part of the path. Their r²SCAN+rVV10 barriers and other energies differed by a mean 0.018 eV (under 2%), and by at most 0.05 eV but for two reaction energies (0.13 and 0.28 eV), whose searches probably found different products. The other 2 weren't compared. RPBE has no dispersion term, so can put a state that dispersion binds, as it does a large adsorbed molecule, far too high. The methods' agreement is therefore also counted without it. A value “on a cluster” is a hybrid's on the slab, corrected to the named method on a cluster that is cut from it, and so isn't independent of that hybrid's. A relay comes back unchanged, so it can't change this energy. Any differences here only show which forms of the surface and the product each case's search found."], "members": [{"member": "H₂O", "r²SCAN+rVV10": -0.87, "HSE06-D3(BJ)": -0.46, "rev-vdW-DF2": -0.65, "RPBE": -1.26, "ωB97M-V on a cluster": -0.71}, {"member": "none", "r²SCAN+rVV10": -0.86, "HSE06-D3(BJ)": -0.46, "rev-vdW-DF2": -0.65, "RPBE": -1.25, "ωB97M-V on a cluster": -0.72}], "agreement": {"margin": 0.03, "all methods but RPBE and ωB97M-V on a cluster": {"on_each_member's_sign": {"agree": 2, "disagree": 0}, "on_each_pair's_order": {"agree": 0, "disagree": 0, "too_close_to_tell": 1}}, "all methods": {"on_each_member's_sign": {"agree": 2, "disagree": 0}, "on_each_pair's_order": {"agree": 0, "disagree": 0, "too_close_to_tell": 1}}, "HSE06-D3(BJ) against r²SCAN+rVV10": {"on_each_member's_sign": {"agree": 2, "disagree": 0}, "on_each_pair's_order": {"agree": 0, "disagree": 0, "too_close_to_tell": 1}, "mean_difference": 0.405, "mean_absolute_difference_as_percent_of_the_mean_size": 46.8, "mean_absolute_difference_in_changes_between_members_as_percent_of_their_mean_size": null}, "rev-vdW-DF2 against r²SCAN+rVV10": {"on_each_member's_sign": {"agree": 2, "disagree": 0}, "on_each_pair's_order": {"agree": 0, "disagree": 0, "too_close_to_tell": 1}, "mean_difference": 0.215, "mean_absolute_difference_as_percent_of_the_mean_size": 24.9, "mean_absolute_difference_in_changes_between_members_as_percent_of_their_mean_size": null}, "RPBE against r²SCAN+rVV10": {"on_each_member's_sign": {"agree": 2, "disagree": 0}, "on_each_pair's_order": {"agree": 0, "disagree": 0, "too_close_to_tell": 1}, "mean_difference": -0.39, "mean_absolute_difference_as_percent_of_the_mean_size": 45.1, "mean_absolute_difference_in_changes_between_members_as_percent_of_their_mean_size": null}, "ωB97M-V on a cluster against r²SCAN+rVV10": {"on_each_member's_sign": {"agree": 2, "disagree": 0}, "on_each_pair's_order": {"agree": 0, "disagree": 0, "too_close_to_tell": 1}, "mean_difference": 0.15, "mean_absolute_difference_as_percent_of_the_mean_size": 17.3, "mean_absolute_difference_in_changes_between_members_as_percent_of_their_mean_size": null}}}]}